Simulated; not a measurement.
{"formula": "La2TiO5", "space_group": "Pnma", "property": "point defect", "of": {"defect": "Nb on Ti's site"}, "method": {"name": "r²SCAN supercell at one k-point, searched from several starting structures in PBEsol, relaxed in VASP, given its energies by single points in our DFT code, corrected for its size, and set against HSE06's band edges", "program": "VASP 6.6.1 for the supercells' structures, with our DFT code for their energies, our DFT code for the band edges and the permittivity, our DFT code for the search for higher spins, and pydefect 0.10.1 for the correction", "known_error": "Twenty donors' levels were 0.15 eV from measured ones on average, but the seven deeper than 0.1 eV were 0.4 off and the worst 1.4; formation energies were 0.5 eV off for Schottky and Frenkel pairs, nearly all in halides, and a like calculation of neutral oxygen vacancies was 0.8 eV off. All those tests but the oxygen vacancies' had VASP's energies for the supercells, and not our DFT code's. For those energies the cells weren't relaxed again in our DFT code, which would usually change the energies only slightly. A capture's relaxation and emission peak are more sensitive to that."}, "notes": ["Charges from +1 to −1 were calculated, in a supercell of 96 atoms whose images lie 11.0 Å apart. There, at one mean-value k-point, away from Γ, VASP relaxed eleven defect structures with PBEsol, and then, with r²SCAN, the best at each charge that the defect held. A relaxation stops, often at its first step in the second functional, once it is predicted to gain under 4 meV more in the first or 8 meV in the second, and that gain is counted. One that runs out of steps may have up to 50 meV left. The size correction (after Kumagai and Oba) uses a static permittivity of 15 to 72 by axis.", "Where Nb has a partly filled d or f shell, its levels are less sure, since r²SCAN misplaces such a shell.", "The remaining notes are on the crystal's structure and ground state.", "In a wide-gap oxide of Ti, V, Nb, Ta, Mo or W, the gap in r²SCAN is typically 0 to 15% below the measured edge of absorption, by our tests."], "values": {"host_band_gap_eV": 5.12, "stable_charges": [1, 0, -1], "transition_levels": [{"charges": "+1/0", "above_valence_band_eV": 4.42, "below_conduction_band_eV": 0.7}, {"charges": "0/-1", "above_valence_band_eV": 4.47, "below_conduction_band_eV": 0.66}], "formation_energy_with_fermi_level_at_valence_band_top_eV": {"+1": -3.6, "0": 0.83, "-1": 5.29}, "formation_energy_with_fermi_level_in_mid_gap_eV": -1.03, "growth_for_these_energies": {"favours_the_defect": "most", "chemical_potentials_from_elements_at_0_K_eV": {"Nb": 0.0, "Ti": -1.66}, "in_equilibrium_with": ["elemental Nb", "solid LaNb₃O₆ from our own calculations", "solid La₃NbO₇ from the Materials Project"]}, "unpaired_electrons": {"+1": 0, "0": 1, "-1": 2}, "capture_of_a_carrier": {"charge_before": 0, "captures": "hole", "zero_phonon_line_eV": 4.42, "relaxation_energy_eV": 0.89, "mean_phonon_energy_meV": 77, "huang_rhys_factor": null, "classical_barrier_to_nonradiative_capture_eV": null, "emission_peak_if_radiative_eV": 3.53, "emission_width_at_300_K_eV": 0.65}}, "structure": {"cell": {"a": 11.038, "b": 3.929, "c": 11.431}, "sites": [["La", "4c", 0.096, 0.25, 0.2157], ["La", "4c", 0.1364, 0.25, 0.5608], ["Ti", "4c", 0.1935, 0.25, 0.8722], ["O", "4c", 0.0385, 0.25, 0.8299], ["O", "4c", 0.2264, 0.25, 0.0337], ["O", "4c", 0.2618, 0.25, 0.3758], ["O", "4c", 0.2811, 0.25, 0.7298], ["O", "4c", 0.4915, 0.25, 0.102]], "relaxed_in": "r²SCAN", "starting_structure": "a measured one from the Crystallography Open Database"}, "ground_state": {"method": "r²SCAN", "program": "our DFT code", "energy_above_hull_meV_per_atom": 0, "magnetic_order": "none"}, "notes_on_the_results": {"notes": ["Aligned by the mean electrostatic potential, HSE06's valence-band top lies 0.69 eV below r²SCAN's, and its conduction-band bottom 0.60 eV above r²SCAN's, whose gap is 3.84 eV with the supercell's settings. Unless it is said below, a deep level stays put while those edges move, so its depth changes by that edge's shift.", "The formation energies and levels are from single points in our DFT code with r²SCAN, at the same k-point, on the structures that VASP relaxed: the perfect cell's and the defect's at charges of +1, 0 and −1. The elements' energies are our DFT code's too, as the chemical potentials are. The structures, the spins, the orbitals that decide which states count and the relaxation that follows a capture are VASP's. So are r²SCAN's own gap and band edges above, and the energy by which the perfect crystal traps a carrier, which therefore compares only roughly with the energies here.", "At a charge of +1, it has 5 O at 1.85 to 2.01 Å, where Ti had 5 O at 1.78 to 2.03 Å. At a charge of 0, with one unpaired electron and 71% of the atoms' spin on one Nb, it has 5 O at 1.86 to 2.09 Å, where Ti had 5 O at 1.78 to 2.03 Å. At a charge of −1, with two unpaired electrons and 75% of the atoms' spin on one Nb, it has 5 O at 1.96 to 2.12 Å, where Ti had 5 O at 1.78 to 2.03 Å, and one O atom has moved 0.7 Å off its site.", "Where a closed shell's last filled and first empty orbitals lay close in energy and were at least partly localised, our DFT code relaxed it in r²SCAN both without spin and as a triplet. For the charge of −1, where they lay 0.63 eV apart, the triplet was then relaxed in VASP too, and there it lies 0.16 eV lower than the closed shell, and so takes its place. No state with opposed spins and no net moment was sought.", "At a charge of 0 the defect can capture a hole from the valence-band top, which frees 4.42 eV. The atoms then move, by 1.6 amu^½ Å in mass-weighted distance, and give 0.89 eV to phonons, so the emission peaks at 3.53 eV. Of that relaxation, 0.34 eV is the correction for the cell's size, mostly for the ions' polarisation beyond it. The motion and its forces are only those within the cell. By the forces that set off that motion, the phonons' mean energy is 77 meV. That makes the band 0.62 eV wide at half its height in the cold, and 0.65 eV at 300 K. The classical barrier to capture and the Huang–Rhys factor are too sensitive to the small forces that were left on the initial structure to be given. Any error in HSE06's gap passes into these energies. Stiff modes rule the phonons' mean energy, so a Huang–Rhys factor made from it would be a lower bound. This isn't the light of a transition within Nb's own d or f shells, which wasn't calculated. The hole is taken from its band's edge, though by this method it first traps itself in this crystal, by 0.90 eV, which would lower the zero-phonon line by as much. In our tests in GaN, this method's emission peaks were 0.15 to 0.9 eV too low.", "O₂ is taken as no richer than at 1000 K and 1 bar, and all else is at 0 K. With the Fermi level less than 3.60 eV above the valence-band top its energy is below zero, so it would form until it had pushed the Fermi level back.", "By this method, the last electron at a charge of −1 is bound hardly more deeply, if at all, than one that traps itself in the perfect crystal, which gains 0.76 eV with its self-interaction avoided. So it may belong or pass to the host, and that charge may not be stable. The charge 0 is stable by only 0.02 eV, which is within this method's error, so it may not be stable at all. Each charge's spin was chosen at a k-point that splits degenerate levels, and in PBEsol unless another came close there or a triplet was run as above, so a higher one may be the true one. Only the nearest neighbours are listed, so longer bonds may be left out. In such a compound of Ti, HSE06's gap may be too wide as well as too narrow, and the levels' depths err with it. The edges' error also passes into the formation energies of charged states, and of those with a shallow or localised carrier."]}, "run_times": {"this_property": ["Our DFT code, r²SCAN single point, 5 runs: from 21 s (32 atoms, 20 k-points) to 4.0 min (96 atoms, 1 k-point, spin-polarised) on 4 vCPUs, summing to 12 min.", "Our DFT code, HSE06 single point with band energies (32 atoms, 12 k-points, bands at 2 k-points): 4.9 min on 16 vCPUs (AMD EPYC).", "Our DFT code, r²SCAN single point with band energies (32 atoms, 48 k-points, bands at 4 k-points): 12 s on 16 vCPUs (AMD EPYC).", "Our DFT code, r²SCAN DFPT Γ-point phonons, permittivity and Born charges with their ground state (32 atoms, 20 k-points, further k-points of its own for the field's response): 1.9 min on 16 vCPUs (AMD EPYC).", "pydefect, finite-size charge corrections, 14 runs: 3 to 4 s each on 4 vCPUs, summing to 47 s.", "Our DFT code, r²SCAN relaxation of a supercell's atoms, to compare its spins (96 atoms, 1 k-point, 3 steps): 2.2 min on 4 vCPUs (Intel Xeon).", "Our DFT code, r²SCAN relaxation of a supercell's atoms, to compare its spins (96 atoms, 1 k-point, spin-polarised, 8 steps): 11 min on 16 vCPUs (Intel Xeon).", "Its runs, timed or not, include those on the perfect crystal, and any on an element, but not those behind its hull of competing phases."]}}